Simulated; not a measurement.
{"material": "amorphous SiO₂/largely crystalline HfO₂ with an oxide layer of 75% Lu and 25% Rb", "family": "dipole layers between amorphous silica and largely crystalline hafnia", "design": {"dopant": "Rb", "codopant": "Lu", "share": 75}, "added_cations_1e14_per_cm2": {"Lu": 5.44, "Rb": 1.81}, "method": "Learned potentials made this structure. NEP89 quenched the two films, and PET-MAD relaxed them, and then, with every mass set to 25 u, melted the middle of the stack at 5000 K, held it at 3200 K for 4.5 ps, cooled it to 1400 K in 9 ps and then to 100 K, and relaxed it. r²SCAN at 500 eV (PAW, Γ point, dipole correction) then relaxed it for up to 12 steps, towards 0.12 eV/Å. Atoms tagged 0 stayed where the potentials put them, and those tagged 2 moved as one body. The undoped stacks' and crystalline oxides' values were calculated beforehand in the DFT code, with the same PAW files. A threshold shift is the vacuum step of a blank, which is the same stack with a layer of HfO₂, less this stack's.", "check_against_measurements": "This method missed its check: for six elements, differences between mean shifts were 0.32 V off, where 0.25 was allowed and predicting no change gives 0.44. That supports a large change's direction, and not its size. The other quantities are unchecked. No measured shift was compared for Lu. No measured shift was compared for Rb.", "limits": "There is no silicon channel, gate metal or fixed charge, and the layer was put at the interface by hand. The potentials have no explicit long-range electrostatics. PET-MAD's energies favour large dipoles more than r²SCAN's do, so it probably exaggerates differences between layers. The slab's free faces can set its gap. The melt's height is fixed by an assumed volume for each oxide, which the added thickness mostly repeats.", "note": "This is one small glass. Its step scatters from glass to glass by 0.6 to 1.2 V, depending on the layer, so only the mean of many is a prediction. A state's shares are as the DFT code divides it among the atoms, and another division would give other shares.", "zero_of_the_shifts": "The blank only adds HfO₂ to HfO₂, which should shift nothing, yet its vacuum step lies 0.26 ± 0.05 V from that of the stack with no layer, for an unknown cause. So the zero of these shifts is unsure by about that much, and those from the blank were mostly more negative than the measured ones.", "threshold_shift_of_all_cells_V": {"mean": -0.663, "standard_error": 0.092, "cells": 127, "mean_from_the_stack_with_no_layer": -0.401}, "r2SCAN": {"vacuum_step_hafnia_less_silica_eV": -1.602, "slab_gap_eV": 2.75, "highest_filled_state_shares": {"O": 0.93, "Si": 0.06, "Hf": 0.0, "Lu": 0.0, "Rb": 0.01}, "lowest_empty_state_shares": {"O": 0.4, "Si": 0.0, "Hf": 0.59, "Lu": 0.0, "Rb": 0.0}, "threshold_shift_V": 0.101, "largest_force_left_eV_per_angstrom": 0.07, "dopants": {"Lu": {"effective_coordination_number": 5.28, "oxygen_bond_angstrom": 2.228, "share_of_its_oxygens_on_Si": 0.48, "share_of_its_oxygens_on_Hf": 0.72}, "Rb": {"effective_coordination_number": 5.39, "oxygen_bond_angstrom": 2.933, "share_of_its_oxygens_on_Si": 1.0, "share_of_its_oxygens_on_Hf": 0.0}}, "Si_O_Si_bridges": 42, "oxygens_on_one_Si": 13, "O_O_bonds": 0}, "structure_from_the_learned_potentials": {"cell_angstrom": [10.5, 10.5, 29.0], "elements": "O Si O O O O Si O O O Si O O O Si O O Si O Si O Si O O O Si O Si Si O Si Si O O O O Si O O O O O Si O O O O O Si Si Si Si O O O O O O O O Si O O Si Si Si O O Si O Si O O Hf O Hf Hf Hf Hf O Hf O Hf Hf O O Hf O Hf O Hf O Hf O O Hf O O O Hf O Hf O O O O O O O O O O Hf O O O O O O O O O O O Hf Hf Hf O Hf O O Hf O O O O Hf O Hf O Hf O O O Lu O O O Rb O Lu O O O Rb Lu O Lu O O Lu Lu", "tags": "010100001001101001000101011101000010001111011110110101011011111010010011112211221221121212112222111112212221122121222111122212211112121112222121111111111111111111", "positions_angstrom": [[2.121, 7.28, 5.119], [5.773, 8.429, 9.783], [10.264, 1.556, 7.854], [4.615, 3.959, 13.393], [2.691, 8.242, 7.608], [8.355, 8.876, 6.674], [4.831, 10.38, 6.003], [0.05, 10.174, 5.893], [7.266, 3.971, 13.412], [6.27, 8.581, 8.241], [0.687, 0.964, 6.63], [1.901, 9.318, 11.349], [1.271, 2.348, 9.864], [10.127, 7.461, 5.49], [2.782, 8.058, 10.775], [0.096, 8.623, 7.906], [5.405, 4.219, 6.269], [6.153, 5.494, 9.9], [1.073, 3.748, 7.459], [0.381, 2.865, 8.613], [3.674, 9.359, 5.424], [9.078, 4.52, 10.516], [3.021, 3.514, 5.596], [7.515, 4.642, 9.933], [0.8, 4.905, 5.135], [5.989, 4.383, 14.39], [5.322, 2.096, 11.875], [1.615, 10.184, 12.681], [0.868, 6.426, 5.703], [7.981, 7.59, 16.066], [1.425, 3.586, 5.884], [3.498, 0.993, 8.225], [4.831, 1.484, 5.529], [4.603, 10.494, 7.595], [5.006, 10.066, 12.891], [6.742, 6.724, 6.512], [9.913, 8.779, 6.444], [4.023, 2.496, 7.827], [3.399, 0.948, 9.823], [3.142, 3.34, 11.263], [0.955, 5.14, 16.394], [9.126, 3.387, 11.786], [6.857, 8.356, 6.756], [5.197, 4.796, 10.968], [3.199, 7.167, 12.034], [9.632, 3.622, 9.245], [6.369, 7.024, 10.306], [1.055, 6.288, 7.321], [4.689, 3.549, 11.814], [9.202, 8.68, 16.232], [1.317, 7.613, 8.211], [9.105, 0.196, 13.704], [0.813, 2.128, 5.48], [6.479, 9.555, 10.723], [2.126, 0.716, 7.373], [5.428, 5.968, 14.539], [2.241, 1.172, 12.228], [6.137, 9.443, 5.76], [9.798, 4.114, 14.418], [1.725, 7.346, 9.745], [6.462, 9.527, 12.395], [9.845, 5.801, 10.889], [5.722, 3.121, 15.417], [5.452, 5.758, 6.882], [8.771, 3.333, 13.377], [3.242, 7.932, 6.091], [4.287, 6.706, 6.275], [4.157, 8.5, 9.98], [4.372, 2.923, 6.284], [5.309, 5.519, 8.489], [2.515, 1.928, 10.793], [7.369, 1.527, 16.799], [4.568, 4.669, 20.211], [6.059, 6.926, 16.207], [2.522, 3.413, 21.86], [4.273, 4.828, 22.346], [6.16, 6.051, 19.706], [9.38, 3.752, 19.609], [4.272, 10.075, 22.359], [6.027, 5.94, 22.065], [6.058, 9.215, 19.584], [9.521, 3.41, 21.864], [0.772, 4.825, 22.346], [2.854, 8.264, 19.778], [2.45, 2.359, 14.995], [2.522, 0.688, 22.063], [9.419, 8.521, 19.717], [4.271, 8.701, 23.831], [1.113, 2.996, 16.163], [7.768, 3.452, 23.818], [5.411, 0.765, 17.194], [6.014, 5.654, 17.785], [9.523, 2.159, 23.448], [2.522, 8.662, 21.876], [4.269, 3.456, 23.817], [0.773, 10.073, 22.359], [9.04, 4.154, 17.559], [4.739, 0.274, 15.421], [7.618, 2.682, 19.183], [1.2, 6.727, 17.6], [5.878, 0.705, 19.253], [7.774, 4.825, 22.349], [0.772, 6.26, 23.877], [8.01, 10.022, 20.139], [4.273, 1.016, 23.876], [6.019, 3.415, 21.862], [6.02, 8.663, 21.876], [0.714, 4.553, 20.241], [7.769, 4.95, 20.295], [0.773, 1.015, 23.878], [0.775, 3.454, 23.816], [10.472, 7.655, 16.075], [2.523, 7.406, 23.455], [2.49, 6.198, 19.074], [7.778, 6.259, 23.879], [9.522, 0.682, 22.068], [6.024, 0.688, 22.065], [2.225, 8.486, 17.837], [9.228, 9.342, 17.747], [5.272, 2.866, 17.963], [0.828, 9.545, 20.06], [9.524, 5.938, 22.061], [9.52, 8.659, 21.874], [4.272, 6.261, 23.875], [5.497, 2.503, 19.902], [7.771, 10.073, 22.361], [6.023, 2.163, 23.446], [10.201, 6.915, 18.813], [2.597, 4.143, 19.646], [10.279, 1.994, 19.474], [2.019, 3.233, 17.981], [2.523, 2.164, 23.445], [4.078, 9.78, 20.255], [2.521, 5.94, 22.061], [0.36, 1.341, 17.004], [5.95, 9.248, 17.595], [6.98, 3.493, 17.097], [7.773, 1.014, 23.881], [9.524, 7.406, 23.455], [0.773, 8.701, 23.831], [6.024, 7.408, 23.457], [4.759, 7.499, 19.665], [7.768, 8.7, 23.832], [7.473, 7.6, 19.6], [4.459, 7.931, 13.535], [0.022, 10.365, 12.967], [8.967, 1.796, 13.94], [3.497, 2.245, 19.88], [7.25, 1.635, 9.845], [2.419, 9.658, 13.983], [8.9, 0.981, 18.192], [7.833, 10.328, 12.784], [4.344, 7.916, 15.724], [3.405, 0.466, 17.633], [1.36, 5.202, 12.519], [3.044, 9.586, 16.057], [7.257, 5.028, 15.7], [1.814, 1.142, 18.835], [9.11, 9.857, 15.121], [6.466, 8.054, 13.038], [9.313, 5.572, 15.894], [4.253, 1.578, 13.844]]}, "structure_after_r2SCAN": {"cell_angstrom": [10.5, 10.5, 29.0], "elements": "O Si O O O O Si O O O Si O O O Si O O Si O Si O Si O O O Si O Si Si O Si Si O O O O Si O O O O O Si O O O O O Si Si Si Si O O O O O O O O Si O O Si Si Si O O Si O Si O O Hf O Hf Hf Hf Hf O Hf O Hf Hf O O Hf O Hf O Hf O Hf O O Hf O O O Hf O Hf O O O O O O O O O O Hf O O O O O O O O O O O Hf Hf Hf O Hf O O Hf O O O O Hf O Hf O Hf O O O Lu O O O Rb O Lu O O O Rb Lu O Lu O O Lu Lu", "tags": "010100001001101001000101011101000010001111011110110101011011111010010011112211221221121212112222111112212221122121222111122212211112121112222121111111111111111111", "positions_angstrom": [[2.121, 7.28, 5.119], [5.733, 8.461, 9.773], [10.264, 1.556, 7.854], [4.513, 4.005, 13.3], [2.691, 8.242, 7.608], [8.355, 8.876, 6.674], [4.831, 10.38, 6.003], [0.05, 10.174, 5.893], [7.14, 4.061, 13.347], [6.27, 8.581, 8.241], [0.687, 0.964, 6.63], [1.841, 9.385, 11.289], [1.24, 2.319, 9.864], [10.127, 7.461, 5.49], [2.73, 8.104, 10.753], [0.096, 8.623, 7.906], [5.405, 4.219, 6.269], [6.168, 5.549, 9.879], [1.073, 3.748, 7.459], [0.381, 2.865, 8.613], [3.674, 9.359, 5.424], [9.08, 4.601, 10.476], [3.021, 3.514, 5.596], [7.542, 4.732, 9.857], [0.8, 4.905, 5.135], [5.849, 4.508, 14.302], [5.339, 2.148, 11.814], [1.532, 10.253, 12.617], [0.868, 6.426, 5.703], [7.818, 7.778, 16.0], [1.425, 3.586, 5.884], [3.498, 0.993, 8.225], [4.831, 1.484, 5.529], [4.603, 10.494, 7.595], [4.916, 10.193, 12.829], [6.742, 6.724, 6.512], [9.913, 8.779, 6.444], [4.023, 2.496, 7.827], [3.393, 0.934, 9.819], [3.16, 3.366, 11.14], [0.771, 5.342, 16.329], [9.045, 3.478, 11.742], [6.857, 8.356, 6.756], [5.226, 4.851, 10.953], [3.116, 7.228, 12.027], [9.659, 3.664, 9.242], [6.345, 7.074, 10.316], [1.055, 6.288, 7.321], [4.69, 3.587, 11.73], [9.032, 8.868, 16.162], [1.317, 7.613, 8.211], [9.019, 0.33, 13.614], [0.813, 2.128, 5.48], [6.405, 9.609, 10.701], [2.126, 0.716, 7.373], [5.22, 6.07, 14.42], [2.213, 1.232, 12.204], [6.137, 9.443, 5.76], [9.666, 4.249, 14.354], [1.694, 7.35, 9.745], [6.376, 9.635, 12.366], [9.853, 5.868, 10.887], [5.566, 3.293, 15.381], [5.452, 5.758, 6.882], [8.655, 3.453, 13.319], [3.242, 7.932, 6.091], [4.287, 6.706, 6.275], [4.112, 8.519, 9.958], [4.372, 2.923, 6.284], [5.309, 5.519, 8.489], [2.519, 1.943, 10.751], [7.202, 1.773, 16.755], [4.346, 4.947, 20.116], [5.921, 7.054, 16.049], [2.284, 3.685, 21.759], [4.035, 5.099, 22.245], [5.945, 6.318, 19.59], [9.176, 4.005, 19.52], [4.034, 10.346, 22.258], [5.789, 6.211, 21.964], [5.838, 9.492, 19.464], [9.283, 3.681, 21.763], [0.534, 5.096, 22.245], [2.644, 8.486, 19.696], [2.292, 2.526, 14.9], [2.284, 0.959, 21.962], [9.19, 8.763, 19.624], [4.033, 8.972, 23.73], [0.971, 3.188, 16.08], [7.53, 3.723, 23.717], [5.224, 1.052, 17.095], [5.87, 5.868, 17.679], [9.285, 2.43, 23.347], [2.283, 8.933, 21.775], [4.031, 3.727, 23.716], [0.535, 10.344, 22.258], [8.835, 4.431, 17.489], [4.58, 0.438, 15.345], [7.429, 2.922, 19.121], [1.003, 6.941, 17.526], [5.628, 0.97, 19.173], [7.536, 5.097, 22.248], [0.534, 6.531, 23.776], [7.79, 10.294, 20.031], [4.035, 1.288, 23.775], [5.781, 3.686, 21.761], [5.782, 8.934, 21.775], [0.499, 4.825, 20.149], [7.532, 5.202, 20.201], [0.535, 1.286, 23.776], [0.537, 3.725, 23.715], [10.307, 7.852, 16.006], [2.285, 7.678, 23.354], [2.297, 6.426, 18.992], [7.54, 6.53, 23.778], [9.284, 0.954, 21.967], [5.786, 0.959, 21.964], [2.026, 8.711, 17.771], [9.032, 9.561, 17.655], [5.083, 3.147, 17.894], [0.586, 9.832, 19.98], [9.286, 6.209, 21.96], [9.282, 8.93, 21.773], [4.034, 6.532, 23.774], [5.31, 2.765, 19.816], [7.533, 10.344, 22.26], [5.785, 2.434, 23.345], [10.019, 7.169, 18.755], [2.388, 4.379, 19.559], [10.096, 2.268, 19.389], [1.853, 3.452, 17.903], [2.285, 2.435, 23.344], [3.832, 10.03, 20.151], [2.283, 6.211, 21.96], [0.174, 1.572, 16.928], [5.762, 9.557, 17.505], [6.815, 3.74, 17.041], [7.535, 1.285, 23.78], [9.286, 7.677, 23.354], [0.535, 8.972, 23.73], [5.786, 7.68, 23.356], [4.548, 7.761, 19.537], [7.53, 8.971, 23.731], [7.258, 7.862, 19.512], [4.316, 8.1, 13.501], [-0.059, 10.488, 12.876], [8.867, 1.919, 13.864], [3.304, 2.495, 19.821], [7.468, 1.6, 9.95], [2.305, 9.698, 13.923], [8.739, 1.214, 18.114], [7.756, 10.455, 12.686], [4.206, 8.06, 15.68], [3.212, 0.727, 17.522], [1.373, 5.167, 12.496], [2.909, 9.75, 16.015], [7.095, 5.214, 15.562], [1.66, 1.351, 18.783], [8.985, 10.021, 15.033], [6.379, 8.195, 13.086], [9.169, 5.771, 15.761], [4.128, 1.696, 13.754]]}, "run_times": ["melt and quench of 2 cells with the learned potential PET-MAD, 64 runs (162 atoms): 2,003 to 5,338 s each on 4 vCPUs (AMD EPYC, Intel Xeon).", "r²SCAN relaxation, 128 runs (162 atoms): 145 to 901 s each on 16 vCPUs (AMD EPYC, Intel Xeon).", "HSE06 single point, 4 runs (162 atoms): 586 to 920 s each on 16 vCPUs (AMD EPYC, Intel Xeon)."]}